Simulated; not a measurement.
{"defect": "a vacancy of N", "passivant": "F", "place": "1.4 Å into the Al₀.₂₅Ga₀.₇₅N from interface 1, the metal face, (0001), of Al₀.₂₅Ga₀.₇₅N under Si₃N₄", "stack": "Si₃N₄ on the polar faces of Al₀.₂₅Ga₀.₇₅N", "series": ["the passivants of one N vacancy (at N133, a vacancy of N) in a stack of Si₃N₄ on the polar faces of Al₀.₂₅Ga₀.₇₅N, by the passivant", "F at the N vacancy of Al₀.₂₅Ga₀.₇₅N in a stack of Si₃N₄ on the polar faces of Al₀.₂₅Ga₀.₇₅N, by its depth at interface 1, the metal face, (0001), of Al₀.₂₅Ga₀.₇₅N under Si₃N₄", "F, at the vacancy that N133 leaves in a stack of Si₃N₄ on the polar faces of Al₀.₂₅Ga₀.₇₅N, and in stacks of the same bonding, by the channel's share of Al"], "model": "The clean cell has 292 atoms and is 11.5 × 11.5 Å in the plane. It repeats 12 Å of Al₀.₂₅Ga₀.₇₅N and 11 Å of amorphous Si₃N₄, with no vacuum. In the plane the Al₀.₂₅Ga₀.₇₅N has r²SCAN's lattice constant of GaN (a = 3.184 Å). About a quarter of each plane's cations are Al, at random, but its band edges are an ordered alloy's. The film is one small network of about 3.0 g/cm³, which stands in for the glass. 10% of its atoms are H, which its band edges and permittivity leave out. Interface 1 has ten Ga–N and three Al–N bonds to the film. Interface 2 has seven N–Si bonds to the film, with three threefold N atoms left unbonded to it. Both faces' bonding was chosen by counting electrons, to fill every bond and to offset the crystal's polarisation. In r²SCAN the highest filled level, which lies mostly on N in the film, is 0.5 eV over the channel's valence edge. The cell has one twofold N atom, five fourfold N atoms and one fivefold Si atom. The cell has the bonds of a model of Si₃N₄ on the polar faces of GaN. That is one of 48 networks that were annealed by switching bonds under a model of springs, with 21 H atoms on chosen sorts of site. The learned potential PET-MAD relaxed the lowest, and r²SCAN chose among eight for a low energy, a clean gap, a small field in the channel and a usual density. The cell was aged until 47 anneals and pushes with PET-MAD proposed nothing that r²SCAN put 0.01 eV lower. r²SCAN then relaxed its atoms and its period. A real interface has many local structures, and this is only one.", "method": "Plane-wave PAW DFT in our DFT code, with waves that fade out about a cutoff of 510 eV and end at 561, the one k-point (¼, ¼, ¼) and 0.01 eV of Gaussian smearing. The meta-GGA r²SCAN and the screened hybrid HSE06 each relaxed all the atoms, at a fixed lattice. The learned potential PET-MAD, which knows no charge, relaxed 86 starts of the bare defect and 52 with the passivant, and proposed their forms. Rough neutral single points, and then the relaxed states' orbitals, suggested which charges could be stable with the Fermi level between about 0.0 and 5.2 eV on HSE06's scale below. No charge past ±4 was tried, nor past ±2 in a cell that differs from the clean one only by an O atom or an added H. r²SCAN relaxed the likeliest forms, and any that were built by rule, with the charge +3, +2, +1, 0, −1, −2, −3 or −4 when bare and +2, +1 or 0 with the passivant. In each charge that the bare defect or the passivated one held, it also relaxed any new form among the lowest two that another learned potential found from those forms and 32 or more distortions. For the bare and the passivated defect that search had two rounds, whose starts and forms are counted together, repeats included. The second had more and other distortions, and handed up to twice as many forms to r²SCAN. HSE06 relaxed the lowest of them, and further starts. Each charge's lowest state was then solved again with a free spin and a search for lower electronic states. A charge counts only if it stays at the defect, and its periodic images are removed by this study's own solution of Komsa and Pasquarello's model for layered dielectrics. The single points are only of the charges that HSE06 holds. So small a cell can't show a shallow level. A layer's band edges are calculated apart, in the same functional on a k-mesh, and lined up by the potential at its inner atoms. They are the bulk material's, and lack a thin layer's confinement, though a monolayer's are those of the lone sheet. A crystal's have r²SCAN's shift from spin–orbit coupling, which nothing else has, and a glass's lie in the tails of its bands. No energy has vibrations or temperature.", "known_errors": "Against 10 measured activation energies of H₂'s reaction with dangling bonds and of the H's loss, with zero-point terms, HSE06 was 0.35 eV off on average (16% of their size). That missed our marks, but beat predicting no change between like cases. The others' mean misses were: HISS 0.36 eV (17%), r²SCAN 0.39 eV (18%). At the Si and Ge of a channel, its barriers counted from H₂ in the gas were on average 0.33 eV too low (21%), and its energies to free an H atom 0.48 eV too high (18%). Some of the measured barriers count from H₂ dissolved in the oxide, which could move that first error by 0.1 eV (6%) either way. Those are all in Si, SiGe, SiC or SiO₂, and no other material's, passivant's or step's energy was checked. r²SCAN's anharmonic X–H stretches were on average 2.6% from 12 measured ones, some of them on free surfaces. That failed our check, as it did no better between like cases than predicting no change. Against 10 measured levels of dangling bonds at Si and SiC under SiO₂, HSE06 was 0.58 eV off on average (28% of the gap). That failed our check, as it did no better between like cases than predicting no change. On Si its +1/0 levels were on average 0.31 eV too low (28%), and its 0/−1 levels 0.13 eV too high (12%). On SiC those of a C adatom over a second-layer C, which may not be the measured centre, were 2.01 eV too high (62%). On the hollow site, which was tried afterwards, its +1/0 level was 0.43 eV too low (13%), and its 0/−1 level 0.92 eV too high (28%). Against 46 measured levels of main-group defects in bulk crystals, placed in the middle of such stacks' channels, HSE06 gave a value for 43, and was 0.13 eV off on average (7% of the gap). That missed our marks, but beat predicting no change between like cases. Against 24 measured levels of transition metals placed likewise, HSE06 was 0.18 eV off on average (13% of the gap). That passed our check. Against 9 measured levels in insulators, which are less surely assigned, HSE06 gave a value for 7, and was 0.54 eV off on average (8% of the insulator's calculated gap), mostly too low. That missed our marks, but beat predicting no change between like cases. Against 36 measured valence offsets at insulators, HSE06 was 0.73 eV off on average (36% of their size), mostly too low. That missed our marks, but beat predicting no change between like cases. HSE06's isotropic hyperfine couplings were a median of 22% from 9 measured ones. That missed our marks, but beat predicting no change between like cases. This stack's HSE06 barrier for holes from Al₀.₂₅Ga₀.₇₅N into amorphous Si₃N₄, at its (0001) face, is 0.83 eV (19% of the latter layer's calculated gap) under one laboratory's measurement. This stack's HSE06 barrier for electrons from Al₀.₂₅Ga₀.₇₅N into amorphous Si₃N₄, at its (0001) face, is 0.70 eV (94%) over one laboratory's measurement. At the nitride's K centre (a dangling bond on Si with three N behind it), HSE06 had the neutral's spin on that Si, as measured, at 6 of 6 sites, and the measured negative U at 2 of 6 sites (with no value at 1). The mean of its two levels was 1.22 eV too low (27% of the gap). This is no independent check. A 4×4 k-mesh moved r²SCAN's formation energies of seven defects by up to 0.03 eV (about 1%) in a stack on Si that is 12 Å wide, and a Si vacancy's by 0.18 eV (about 5%) in one of 11 Å. The search for forms had one round unless the method says two, and it can miss a lower one, above all in a glass. After one round, a harder search put some charge over 0.1 eV lower in r²SCAN in 18 of 70 random defects, by 0.55 eV on average (19% of those formation energies) and up to 1.3. After two, a third round did so in 8 of 50 others, by 0.47 eV on average (23% of those formation energies) and up to 1.0. A state with fewer than two unpaired electrons had our DFT code's light search for lower electronic states, and its standard one lowered none of 180 such states. In 139 defects, VASP's r²SCAN levels on the same structures differed by 0.02 eV on average (0.8% of the first layer's HSE06 gap). In 73 cases drawn at random, a wider search from another seed found a passivated form over 0.1 eV lower in r²SCAN for 21, by up to 3.44 eV (74% of its binding energy). In 69 cases, VASP's r²SCAN binding energy on the same structures differed by 0.03 eV on average (0.5%).", "notes": ["The lone interstitial: In HSE06's charge −1 it brings the new bonds Al50–F293, Al51–F293 and Al56–F293. Charge +3 and +2 is lower in part of the gap, with holes in a new bond between two of the stack's anions beside the F.", "In HSE06 the valence band of amorphous Si₃N₄ reaches into the gap of Al₀.₂₅Ga₀.₇₅N, to 0.75 eV, so a level or a Fermi level under that lies in that band."], "conventions": "Edges, levels and orbitals count from each functional's own valence edge of Al₀.₂₅Ga₀.₇₅N, where that layer comes nearest to the bare defect, though a lone interstitial inside that layer counts from the edge at its own place. A built-in field makes that edge vary with depth, which moves any energy that changes the charge. A binding energy is what it takes to remove the passivant, and a reaction energy is negative where passivation gives energy off. An energy at an edge or at mid-gap has the Fermi level there in Al₀.₂₅Ga₀.₇₅N, and each defect in its lowest held charge. Atoms keep their numbers in the clean stack, added ones follow those, and z runs across the layers. Each near atom is at its periodic image nearest the defect, so a bond may cross the cell's edge. An IAO charge is an atom's charge in our DFT code's intrinsic atomic orbitals.", "band_edges_eV": {"HSE06": {"Al₀.₂₅Ga₀.₇₅N": {"valence": 0.0, "conduction": 3.72}, "amorphous Si₃N₄": {"valence": 0.75, "conduction": 5.2}}, "HISS": {"Al₀.₂₅Ga₀.₇₅N": {"valence": 0.0, "conduction": 4.6}, "amorphous Si₃N₄": {"valence": 0.68, "conduction": 5.96}}, "TASK": {"Al₀.₂₅Ga₀.₇₅N": {"valence": 0.0, "conduction": 3.68}, "amorphous Si₃N₄": {"valence": 0.84, "conduction": 5.36}}, "r²SCAN": {"Al₀.₂₅Ga₀.₇₅N": {"valence": 0.0, "conduction": 2.9}, "amorphous Si₃N₄": {"valence": 0.81, "conduction": 4.36}}, "G₀W₀ from HSE06, in the bulk crystal, on HSE06's scale, with no like correction to the defect's levels": {"known_error": "G₀W₀'s edges aren't shown to be better than the hybrids'. It has no vertex terms or vibrations, its gap of Si is 1.41 eV, or 26% over the 1.12 measured at room temperature, and a start from r²SCAN made seven crystals' gaps 6 to 15% narrower.", "Al₀.₂₅Ga₀.₇₅N": {"valence": -0.83, "conduction": 3.66}}}, "binding_energy_eV": {"against a free F atom": {"with both in charge +2": {"HSE06": 6.18, "HISS": 6.47, "r²SCAN": 6.42}, "with both in charge +1": {"HSE06": 3.58, "HISS": 3.82, "r²SCAN": 3.92}, "with both in charge 0": {"HSE06": 4.38, "HISS": 4.67, "r²SCAN": 4.62}, "at the valence edge": {"HSE06": 5.43, "HISS": 5.3, "r²SCAN": 6.29}, "at mid-gap": {"HSE06": 4.87, "HISS": 5.16, "r²SCAN": 5.01}, "at the conduction edge": {"HSE06": 4.14, "HISS": 4.09, "r²SCAN": 4.62}}, "against interstitial F, as found at one place 6.0 Å into the Al₀.₂₅Ga₀.₇₅N": {"at the valence edge, with that as the fluoride ion": {"HSE06": 6.17, "r²SCAN": 6.16}, "at mid-gap, with that as the fluoride ion": {"HSE06": 3.74, "r²SCAN": 3.43}, "at the conduction edge, with that as the fluoride ion": {"HSE06": 1.15, "r²SCAN": 1.6}, "at the valence edge, with that in its lowest charge, which in HSE06 is +3": {"HSE06": 1.65, "r²SCAN": 3.9}}}, "reaction_energy_at_mid-gap_eV": {"exchanging atoms with F₂ molecules": {"HSE06": -4.09, "HISS": -4.52, "r²SCAN": -4.15}, "from HF, giving off 1/2 H₂": {"HSE06": -1.19, "HISS": -1.48, "r²SCAN": -1.33}}, "effect on the gap of Al₀.₂₅Ga₀.₇₅N": {"bare, it has a deep level in the gap; with the passivant, it has a deep level in the gap": ["HSE06", "HISS", "TASK", "r²SCAN"]}, "lowest_held_charges_as_the_Fermi_level_rises_through_that_gap": {"bare": {"HSE06": ["+3", "+1", "0", "−1"], "HISS": ["+3", "+1", "0", "−1"], "TASK": ["+3", "+1", "0", "−1"], "r²SCAN": ["+3", "+1", "0"]}, "passivated": {"HSE06": ["+2", "0"], "HISS": ["+2", "0"], "TASK": ["+2", "0"], "r²SCAN": ["+2", "0"]}}, "charge_transition_levels_eV": {"bare": {"+3/+2, which are never the lowest together in HSE06": {"HSE06": 0.74, "HISS": 1.18, "TASK": 0.24, "r²SCAN": 0.14}, "+3/+1": {"HSE06": 0.65, "HISS": 1.08, "TASK": 0.11, "r²SCAN": 0.09}, "+2/+1, which are never the lowest together in HSE06": {"HSE06": 0.55, "HISS": 0.99, "TASK": -0.02, "r²SCAN": 0.04}, "+1/0": {"HSE06": 3.26, "HISS": 3.81, "TASK": 2.85, "r²SCAN": 2.6}, "0/−1": {"HSE06": 3.48, "HISS": 4.02, "TASK": 3.09, "r²SCAN": 2.9}}, "passivated": {"+2/+1, which are never the lowest together in HSE06": {"HSE06": 3.15, "HISS": 3.65, "TASK": 2.93, "r²SCAN": 2.53}, "+2/0": {"HSE06": 2.81, "HISS": 3.3, "TASK": 2.53, "r²SCAN": 2.22}, "+1/0, which are never the lowest together in HSE06": {"HSE06": 2.47, "HISS": 2.95, "TASK": 2.14, "r²SCAN": 1.9}}}, "agreement_of_the_functionals": {"spread_of_the_binding_energy_at_mid-gap": "0.29 eV, or 6% of HSE06's binding energy", "all_give_the_reaction_with_the_elements_one_sign": true}, "bare_at_mid-gap_in_HSE06": [{"charge": "+1", "net_spin_moment_mu_B": 0, "atoms": [{"atom": "Ga118", "bonds_angstrom": {"N102": 1.946, "N104": 1.955, "N101": 1.956}, "bond_angles_degrees": [108.6, 110.1, 111.8], "iao_charge": 0.63, "iao_charge_in_the_clean_stack": 0.85}, {"atom": "Ga147", "bonds_angstrom": {"N238": 1.9, "N134": 1.931, "N131": 1.936}, "bond_angles_degrees": [105.8, 112.6, 113.4], "iao_charge": 0.67, "iao_charge_in_the_clean_stack": 0.84}, {"atom": "Ga146", "bonds_angstrom": {"N243": 1.911, "N128": 1.922, "N130": 1.951}, "bond_angles_degrees": [105.9, 108.5, 118.1], "iao_charge": 0.71, "iao_charge_in_the_clean_stack": 0.86}, {"atom": "Ga149", "bonds_angstrom": {"N253": 1.863, "N135": 1.9, "N123": 1.919}, "bond_angles_degrees": [108.7, 113.0, 118.0], "iao_charge": 0.77, "iao_charge_in_the_clean_stack": 0.84}], "distances_across_the_defect_angstrom": {"Ga118–Ga147": 2.98, "Ga118–Ga146": 3.03, "Ga147–Ga146": 3.09, "Ga118–Ga149": 3.24, "Ga147–Ga149": 3.32, "Ga146–Ga149": 3.37}, "largest_move_of_a_host_atom_angstrom": {"within 5 Å": 0.16, "beyond": 0.05}, "localised_orbitals": [{"eV": 3.65, "spin": "both", "filling": 0.0, "share_on_the_near_atoms": 0.69, "largest_shares": {"Ga149": 0.2, "Ga146": 0.13, "N135": 0.06, "Ga118": 0.05}}, {"eV": 4.14, "spin": "both", "filling": 0.0, "share_on_the_near_atoms": 0.67, "largest_shares": {"Ga147": 0.17, "Ga149": 0.1, "Ga146": 0.08, "Ga118": 0.06}}, {"eV": 4.19, "spin": "both", "filling": 0.0, "share_on_the_near_atoms": 0.37, "largest_shares": {"Ga147": 0.07, "Ga118": 0.06, "Ga146": 0.06, "Ga149": 0.03}}], "included_correction_for_periodic_images_eV": 0.12}], "passivated_in_HSE06": [{"charge": "+2", "net_spin_moment_mu_B": 0, "atoms": [{"atom": "F293", "bonds_angstrom": {"Ga118": 2.137, "Ga147": 2.174, "Ga146": 2.182}, "bond_angles_degrees": [107.1, 110.4, 110.6], "iao_charge": -0.44}], "new_bonds_angstrom": {"Ga118–F293": 2.14, "Ga146–F293": 2.18, "Ga147–F293": 2.17}, "largest_move_of_a_host_atom_angstrom": {"within 5 Å": 0.33, "beyond": 0.08}, "included_correction_for_periodic_images_eV": 0.46, "near_atoms_angstrom": {"F293": [-0.37, -1.01, -0.25], "Ga149": [1.72, -0.38, 0.57], "Ga147": [-1.87, 0.38, 0.5], "N135": [1.89, 1.41, 0.07], "N134": [-1.23, 2.04, -0.1], "Ga118": [-0.37, -1.02, -2.38], "N253": [1.32, -0.58, 2.35], "Ga150": [0.46, 2.68, 0.65], "N238": [-1.69, -0.15, 2.27], "N104": [1.42, -0.47, -2.64], "Si198": [-0.27, -0.97, 2.87], "Ga120": [1.89, 1.34, -1.97], "Ga146": [-0.89, -2.98, 0.53], "Ga119": [-1.24, 2.05, -2.08], "N102": [-1.73, 0.25, -2.68], "N123": [2.8, -1.74, -0.2], "N243": [-0.56, -2.61, 2.33]}}, {"charge": "+1", "net_spin_moment_mu_B": 1, "atoms": [{"atom": "F293", "bonds_angstrom": {"Ga149": 1.988, "Ga147": 2.036, "Ga118": 2.112}, "bond_angles_degrees": [110.7, 121.5, 127.7], "iao_charge": -0.43}, {"atom": "Ga146", "bonds_angstrom": {"N128": 1.932, "N243": 1.942, "N130": 1.972}, "bond_angles_degrees": [105.3, 110.1, 119.0], "iao_charge": 0.63, "iao_charge_in_the_clean_stack": 0.86}], "new_bonds_angstrom": {"Ga118–F293": 2.11, "Ga147–F293": 2.04, "Ga149–F293": 1.99}, "largest_move_of_a_host_atom_angstrom": {"within 5 Å": 0.34, "beyond": 0.04}, "hirshfeld_spins": {"Ga146": 0.34, "F293": 0.09, "Ga118": 0.09, "N128": 0.07}, "hyperfine_couplings_MHz": [{"atom": "Ga146", "isotope": "Ga-69", "isotropic": 1821.9, "principal_values": [1731.2, 1732.9, 2001.4]}, {"atom": "F293", "isotope": "F-19", "isotropic": 1337.4, "principal_values": [1229.0, 1231.5, 1551.8]}, {"atom": "Ga118", "isotope": "Ga-69", "isotropic": 109.3, "principal_values": [90.7, 91.6, 145.6]}, {"atom": "N128", "isotope": "N-14", "isotropic": 29.9, "principal_values": [26.3, 26.4, 37.0]}], "localised_orbitals": [{"eV": 1.98, "spin": "up", "filling": 1.0, "share_on_the_near_atoms": 0.63, "largest_shares": {"Ga146": 0.32, "F293": 0.12, "N128": 0.08, "Ga118": 0.07}}, {"eV": 3.58, "spin": "down", "filling": 0.0, "share_on_the_near_atoms": 0.58, "largest_shares": {"Ga146": 0.21, "F293": 0.11, "Ga118": 0.08, "N128": 0.05}}], "included_correction_for_periodic_images_eV": 0.12}, {"charge": "0", "net_spin_moment_mu_B": 0, "atoms": [{"atom": "F293", "bonds_angstrom": {"Ga149": 1.901, "Ga147": 1.939}, "bond_angles_degrees": [146.2], "iao_charge": -0.46}], "new_bonds_angstrom": {"Ga118–Ga146": 2.61, "Ga147–F293": 1.94, "Ga149–F293": 1.9}, "largest_move_of_a_host_atom_angstrom": {"within 5 Å": 0.42, "beyond": 0.09}, "localised_orbitals": [{"eV": 1.52, "spin": "both", "filling": 1.0, "share_on_the_near_atoms": 0.64, "largest_shares": {"Ga146": 0.24, "Ga118": 0.19, "N101": 0.09, "F293": 0.09}}], "included_correction_for_periodic_images_eV": 0.0}], "higher_forms_with_the_passivant": {"charge +1": {"r²SCAN": [{"eV_higher": 0.16, "net_spin_moment_mu_B": 1, "new_bonds_angstrom": {"Ga118–F293": 2.05, "Ga146–F293": 2.03, "Ga149–F293": 2.04}}, {"eV_higher": 0.56, "net_spin_moment_mu_B": 1, "new_bonds_angstrom": {"Ga118–F293": 2.06, "Ga142–Ga149": 2.61, "Ga146–F293": 2.06, "Ga147–F293": 2.09}, "broken_bonds_angstrom": {"N135–Ga142": 2.6}}]}, "charge 0": {"r²SCAN": [{"eV_higher": 0.31, "net_spin_moment_mu_B": 0, "new_bonds_angstrom": {"Ga118–Ga147": 2.62, "Ga146–F293": 1.95, "Ga149–F293": 1.93}}, {"eV_higher": 0.36, "net_spin_moment_mu_B": 0, "new_bonds_angstrom": {"Ga118–Ga149": 2.73, "Ga118–F293": 2.13, "Ga146–F293": 1.9, "Ga147–F293": 1.96}}, {"eV_higher": 0.43, "net_spin_moment_mu_B": 0, "new_bonds_angstrom": {"Ga118–F293": 1.95, "Ga146–F293": 1.91, "Ga147–Ga149": 2.8, "Ga147–F293": 2.13}}]}}, "run_times": ["r²SCAN relaxation in our DFT code, 70 runs (291 to 293 atoms): 58 to 1,648 s each on 16 vCPUs (AMD EPYC, AMD EPYC 9755, Intel Xeon, Intel Xeon 6975P-C).", "search of the defect's forms with the learned potential PET-MAD, 6 runs (291 to 293 atoms): 216 to 645 s each on 16 vCPUs (AMD EPYC, Intel Xeon).", "r²SCAN single point with a search for lower states in our DFT code, 12 runs (291 to 293 atoms): 137 to 577 s each on 16 vCPUs (AMD EPYC, AMD EPYC 9755, Intel Xeon, Intel Xeon 6975P-C).", "r²SCAN rough single points on the proposed forms in our DFT code, 14 runs (291 to 293 atoms): 83 to 405 s each on 16 vCPUs (AMD EPYC, AMD EPYC 9755, Intel Xeon, Intel Xeon 6975P-C).", "relaxations with a learned potential, and not DFT, 22 runs (291 to 293 atoms): 6 to 15 s each on one shared H100.", "HSE06 relaxation in our DFT code, 12 runs (291 to 293 atoms): 283 to 1,386 s each on 16 vCPUs (AMD EPYC, AMD EPYC 9755, Intel Xeon, Intel Xeon 6975P-C).", "HSE06 single point with a search for lower states in our DFT code (292 atoms): 37 s on one H200.", "HSE06 relaxation in our DFT code, 8 runs (291 to 293 atoms): 453 to 1,294 s each on 32 vCPUs (AMD EPYC, Intel Xeon).", "HSE06 single point with a search for lower states in our DFT code, 13 runs (291 to 293 atoms): 684 to 3,344 s each on 32 vCPUs (AMD EPYC, Intel Xeon).", "HISS single point with a search for lower states in our DFT code, 8 runs (291 to 292 atoms): 698 to 2,154 s each on 32 vCPUs (AMD EPYC, AMD EPYC 9755, Intel Xeon).", "HISS single point with a search for lower states in our DFT code (292 atoms): 59 s on one H200.", "TASK single point with a search for lower states in our DFT code, 9 runs (291 to 292 atoms): 134 to 635 s each on 16 vCPUs (AMD EPYC, AMD EPYC 9755, Intel Xeon, Intel Xeon 6975P-C, Intel Xeon Platinum 8488C).", "r²SCAN relaxation in our DFT code (292 atoms): 13 s on one H100."]}